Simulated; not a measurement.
{"formula": "Sr4TlSn3", "space_group": "Pmm2", "property": "relaxed structure and formation energy", "method": {"name": "r²SCAN", "program": "our DFT code", "known_error": "On alloys and other crystals with few anions or none in our tests, it missed measured formation enthalpies by 0.05 eV per atom and volumes by 1.5% on average. Its competing phases and elements may have used any of our builds. Put on one zero, their energies agreed within 0.13 meV per atom in nine of ten, but about one magnetic run in fifty ended in another state."}, "notes": ["A learned potential took the relaxation's first steps, and DFT finished it. No distortion of lower symmetry was looked for, except any that an order of spins or orbitals brings, so the crystal may be unstable against one.", "The values with spin–orbit coupling rest on a further run, with no atom moved. All the others leave it out. In our tests on six compounds, our DFT code and VASP differed by 0.01 eV per atom on average in the coupling's effect on the formation energy.", "The hull is built from a list of measured and predicted phases of these elements, in the same method. Most of those were relaxed by a learned potential and then loosely by DFT, which in a few left the potential's cell as it was.", "Without spin–orbit coupling, which lowers free atoms of Tl, Pb, Bi and Po, the cohesive energy is too high.", "The states at the Fermi level are averaged over about 0.1 eV.", "A label such as Sr1 counts that element's sites, in the structure's order.", "The formation energy is relative to fcc Sr (ferromagnetic in r²SCAN, unlike the real metal; the moments lower that metal by about 8 meV per Sr atom), hcp Tl and grey Sn.", "Our list of phases has no other structure of this formula, so none was compared.", "r²SCAN puts grey tin, the reference for Sn, about 0.1 eV per atom too far below white tin, the metal (against the real difference in Mehl et al., arXiv:2010.07168). So a metal's formation energy can be about 0.1 eV too high for each Sn atom, as our fit to measured intermetallics also finds, with a wide scatter. That changes its energy above the hull only where elemental Sn is a competing phase."], "structure": {"cell": {"a": 4.634, "b": 5.018, "c": 12.126}, "sites": [["Sr", "1a", 0, 0, 0], ["Sr", "1b", 0, 0.5, 0.4987], ["Sr", "1c", 0.5, 0, 0.2713], ["Sr", "1d", 0.5, 0.5, 0.7684], ["Tl", "1a", 0, 0, 0.7169], ["Sn", "1b", 0, 0.5, 0.2106], ["Sn", "1c", 0.5, 0, 0.5566], ["Sn", "1d", 0.5, 0.5, 0.0573]], "relaxed_in": "r²SCAN", "before_relaxation": {"source": "a calculated one from the Alexandria database", "space_group": "Pmm2", "cell": {"a": 4.678, "b": 5.008, "c": 12.186}, "sites": [["Sr", "1a", 0, 0, 0], ["Sr", "1b", 0, 0.5, 0.4968], ["Sr", "1c", 0.5, 0, 0.2705], ["Sr", "1d", 0.5, 0.5, 0.768], ["Tl", "1a", 0, 0, 0.7168], ["Sn", "1b", 0, 0.5, 0.2103], ["Sn", "1c", 0.5, 0, 0.5546], ["Sn", "1d", 0.5, 0.5, 0.0562]]}}, "values": {"formation_energy_eV_per_atom": -0.739, "energy_above_hull_meV_per_atom": 0, "cohesive_energy_eV_per_atom": 3.12, "band_gap_eV": 0.0, "states_at_fermi_level_per_eV_per_atom": 0.26, "unenhanced_sommerfeld_coefficient_mJ_per_K2_per_mol_of_atoms": 0.6, "density_g_per_cm3": 5.36, "volume_Å3_per_atom": 35.25, "magnetic_order": "none", "formation_energy_with_spin_orbit_eV_per_atom": -0.754, "band_gap_with_spin_orbit_eV": 0.0, "states_at_fermi_level_with_spin_orbit_per_eV_per_atom": 0.27, "dimensions_of_bonding": 3, "is_polar": true, "nearest_neighbours_Å": {"Sn–Sn": 2.97, "Tl–Sn": 3.02, "Sr–Tl": 3.43, "Sr–Sn": 3.46}, "neighbours": {"Sr1": "1 Tl at 3.43 Å, 6 Sn (4 at 3.49 and 2 at 3.58 Å) and 2 Sr at 4.02 Å", "Sr2": "5 Sn at 3.49 Å, 2 Tl at 3.65 Å and 2 Sr at 4.01 Å", "Sr3": "7 Sn (1 at 3.46, 4 at 3.49 and 2 at 3.61 Å) and 2 Sr at 4.02 Å", "Sr4": "4 Tl at 3.47 Å, 3 Sn (1 at 3.50 and 2 at 3.59 Å) and 2 Sr at 4.01 Å", "Tl": "2 Sn at 3.02 Å (100° apart) and 7 Sr (1 at 3.43, 4 at 3.47 and 2 at 3.65 Å)", "Sn1 and Sn3": "2 Sn at 2.97 Å (103° apart) and 7 Sr at 3.49 to 3.61 Å", "Sn2": "2 Tl at 3.02 Å (100° apart) and 7 Sr (1 at 3.46, 4 at 3.49 and 2 at 3.59 Å)"}, "lowest_mixture_of_other_formulas": [{"formula": "SrSn", "space_group": "Cmcm", "share_of_atoms": 0.5, "formation_energy_eV_per_atom": -0.795, "structure_is_from": "the Materials Project"}, {"formula": "Sr2TlSn", "space_group": "P2_1/m", "share_of_atoms": 0.5, "formation_energy_eV_per_atom": -0.666, "structure_is_from": "Alexandria"}], "energy_above_that_mixture_meV_per_atom": -9}, "notes_on_the_results": {"notes": ["The relaxed crystal is itself among the listed phases, one from Alexandria.", "No moments survive from a start with parallel spins."]}, "run_times": {"relaxation_and_ground_state": ["The learned potential PET-MAD, first guess at the structure, which DFT may not use (8 atoms): 10 s on 4 vCPUs (Intel Xeon).", "Our DFT code, r²SCAN single point, 3 runs (8 atoms): from 15 s (120 k-points, spin-polarised, light settings) to 52 s (32 k-points, spin-polarised) on 4 vCPUs, summing to 90 s.", "Our DFT code, r²SCAN relaxation, 2 runs (8 atoms, 6 steps): 29 s (128 k-points) and 74 s (336 k-points) on 4 vCPUs (Intel Xeon 6975P-C).", "Our DFT code, r²SCAN single point with band energies (8 atoms, 168 k-points, bands at 158 k-points): 22 s on 4 vCPUs (AMD EPYC 9R45).", "Our DFT code, r²SCAN single point with density of states (8 atoms, 72 k-points, 576-point k-mesh for the density of states): 45 s on 4 vCPUs (Intel Xeon).", "Our DFT code, r²SCAN+SOC single point with density of states (8 atoms, 72 k-points, 576-point k-mesh for the density of states): 5 s on one H100 GPU.", "Together these used 18 vCPU-minutes and 5 s of an H100."]}}